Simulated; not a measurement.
{"formula": "YMoB4", "space_group": "Pbam", "property": "spin–orbit splittings at the band edges", "method": {"name": "r²SCAN with spin–orbit coupling", "program": "dft", "known_error": "In our tests on 11 semiconductors with no atom heavier than tellurium, r²SCAN's split-off energies were typically 5% under the measured ones (in Carrier and Wei, arXiv:cond-mat/0403409), while its gaps are usually too narrow, and its spin splittings have had only one test against measurement (Sakano et al., arXiv:1205.3005)."}, "notes": ["The bands, and so the gap, were made self-consistent with spin–orbit coupling, with no atom moved.", "The crystal has an inversion, which with time reversal keeps every level twofold, so no band's spins are split.", "Coordinates of k are in the reciprocal axes of the conventional cell.", "The remaining notes are on the crystal's structure and ground state.", "In an intermetallic compound, boride, carbide or silicide of a transition metal, the gap in r²SCAN can be too wide as well as too narrow."], "values": {"r²SCAN_gap_without_the_coupling_eV": 0.32, "r²SCAN_gap_with_the_coupling_eV": 0.32, "valence_top_at": "near k = (0.27, 0, 0)", "conduction_bottom_at": "near k = (0.39, 0, 0.1)", "valence_spin_splitting_meV": 0, "valence_spin_splitting_coefficient_α_eV_Å": 0, "conduction_spin_splitting_meV": 0, "conduction_spin_splitting_coefficient_α_eV_Å": 0}, "measured": ["Measured: band gap 0.28 eV (resistivity vs temperature)."], "structure": {"cell": {"a": 6.024, "b": 11.638, "c": 3.623}, "sites": [["Y", "4g", 0.1272, 0.1496, 0], ["Mo", "4g", 0.1285, 0.417, 0], ["B", "4h", 0.024, 0.6932, 0.5], ["B", "4h", 0.1138, 0.5473, 0.5], ["B", "4h", 0.1339, 0.9681, 0.5], ["B", "4h", 0.214, 0.8142, 0.5]], "relaxed_in": "r²SCAN", "starting_structure": "a measured one from the Crystallography Open Database"}, "ground_state": {"method": "r²SCAN", "program": "dft", "energy_above_hull_meV_per_atom": 0, "magnetic_order": "none"}, "notes_on_the_results": {"notes": ["Without the coupling, neither edge is a threefold level that lies clear of the other bands, so no split-off energy is given."]}, "run_times": {"this_property": ["r²SCAN+SOC single point with band energies (24 atoms, 64 k-points, with a search for the band edges): 5.6 min on 16 vCPUs (AMD EPYC)."]}}